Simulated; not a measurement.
{"formula": "GaAlSb2", "space_group": "P-4m2", "property": "surface energy and band edges", "of": {"face": "(1 1 2)", "termination": "GaAlSb2, with GaAlSb2 at 2.17 Å beneath it as cut"}, "method": {"name": "r²SCAN+rVV10 on a slab, with HSE06 for the band edges that are marked so", "program": "dft", "known_error": "In our tests on ten faces, ionisation energies were on average 0.4 eV off in HSE06 and 0.8 in r²SCAN, and up to 1.1 and 1.7 too low (MgO), and seven faces' affinities 0.3 and 0.4 eV off on average, and up to 0.9 and 1.2; the surface energy is untested."}, "notes": ["The cut breaks 3.8 Al–Sb (2.66 Å) and 3.8 Ga–Sb (2.65 Å) bonds per nm², for the two new faces together.", "The slab is bare and stoichiometric. A learned potential (PET-OMat) chose its cut and starting positions, from which r²SCAN+rVV10 relaxed it, with its middle held. A reconstruction may have been missed.", "The remaining notes are on the crystal's structure and ground state.", "Without spin–orbit coupling, a narrow gap in r²SCAN+rVV10 of a compound of Sb, Te, Hg or Tl can be too wide as well as too narrow.", "With spin–orbit coupling a gap in r²SCAN+rVV10 is usually too narrow, so it needn't be nearer the real one than the gap without."], "structure": {"cell": {"a": 4.338, "c": 6.129}, "sites": [["Ga", "1a", 0, 0, 0], ["Al", "1c", 0.5, 0.5, 0.5], ["Sb", "2g", 0, 0.5, 0.2487]], "relaxed_in": "r²SCAN+rVV10", "starting_structure": "an ordered model of a disordered alloy, made by putting other elements into a structure from the Materials Project or the Crystallography Open Database and relaxing it with the learned potential PET-OMat", "slab": {"atoms": 40, "thickness_A": 21.7, "surface_cell": {"a": 6.13, "b": 8.67, "gamma": 90.0}}}, "values": {"surface_energy_J_per_m2": 0.73, "ionisation_energy_eV": 4.86, "electron_affinity_eV": 4.12, "ionisation_energy_hse06_eV": 5.01, "electron_affinity_hse06_eV": 3.91, "gap_at_face_eV": 0.74, "tensile_surface_stress_averaged_over_directions_N_per_m": 0.5, "outer_atoms_move_out_from_slab_middle_A": {"Sb": 0.27, "Ga": -0.52, "Al": -0.51}}, "ground_state": {"method": "r²SCAN+rVV10", "program": "dft", "energy_above_hull_meV_per_atom": 4, "magnetic_order": "none"}, "notes_on_the_results": {"notes": ["The values leave out spin–orbit coupling, which takes the crystal's gap from 0.74 to 0.53 eV, and can move both band edges."]}, "run_times": {"this_property": ["The learned potential PET-OMat, first guess at the structure, which DFT may not use (4 atoms): 7 s on 4 vCPUs (Intel Xeon).", "The learned potential PET-OMat, screening and relaxations of candidate slabs, 3 runs (at most 128 atoms): from 20 s (1 face) to 2.8 min (12 faces) on 16 vCPUs, summing to 3.7 min.", "r²SCAN+rVV10 single point, 7 runs (cell with vacuum): from 9 s (24 atoms, 25 k-points) to 36 s (40 atoms, 20 k-points) on 16 vCPUs, summing to 2.6 min.", "r²SCAN+rVV10 single point, 6 runs: from 7 s (4 atoms, 280 k-points) to 24 s (28 atoms, 6 k-points, cell with vacuum) on 4 vCPUs (AMD EPYC), summing to 75 s.", "r²SCAN+rVV10 relaxation in a fixed cell, 6 runs (cell with vacuum): from 14 s (32 atoms, 16 k-points, 2 steps) to 44 s (40 atoms, 12 k-points, 5 steps) on 16 vCPUs (AMD EPYC), summing to 2.6 min.", "r²SCAN+rVV10 single point with band energies, 3 runs (cell with vacuum): from 26 s (32 atoms, 25 k-points, bands at 10 k-points) to 60 s (40 atoms, 20 k-points, bands at 16 k-points) on 16 vCPUs (AMD EPYC), summing to 2.1 min.", "r²SCAN+rVV10 single point with band energies, 2 runs (4 atoms, bands at 1 k-point): 4 s (108 k-points) and 8 s (245 k-points) on 4 vCPUs (AMD EPYC).", "HSE06 single point with band energies (4 atoms, 108 k-points, bands at 2 k-points): 13 s on 16 vCPUs (AMD EPYC).", "HSE06 single point, 3 runs (cell with vacuum): from 3.0 min (16 atoms, 12 k-points) to 8.9 min (28 atoms, 6 k-points) on 16 vCPUs, summing to 16 min.", "Together these used 7.3 vCPU-hours.", "These runs were for 3 cuts of its faces together."]}}